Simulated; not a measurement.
{"formula": "LiHf(CO3)(PO4)", "space_group": "Pmn2_1", "property": "Bader charges", "method": {"name": "r²SCAN, with Bader's analysis of the density", "program": "our DFT code", "known_error": "In our tests on over 100 crystals, our DFT code's and VASP's mean charges of an element differed by 0.01 e in the median, and by about 0.3 e at most, in perchlorates, where our DFT code's match a calculation with all the electrons."}, "notes": ["Sites are numbered by element in the order of the structure's list, and are given only where an element's atoms differ by 0.05 e or more.", "A Bader charge is not an oxidation state: in a salt it's usually smaller, and in an alloy it also counts how the atoms share the space.", "Our own script averages the atoms' charges, and gives any maximum of the density on a bond between two like atoms of a non-metal or metalloid to those atoms.", "The values leave out spin–orbit coupling.", "The remaining notes are on the crystal's structure and ground state.", "The gap in r²SCAN is typically 20 to 30% too narrow, by our tests."], "structure": {"cell": {"a": 5.62, "b": 9.844, "c": 6.587}, "sites": [["Li", "2a", 0, 0.0948, 0], ["Hf", "2a", 0, 0.6539, 0.4175], ["C", "2a", 0, 0.9121, 0.3491], ["P", "2a", 0, 0.5629, 0.9164], ["O", "2a", 0, 0.0232, 0.2647], ["O", "2a", 0, 0.6515, 0.1051], ["O", "2a", 0, 0.6528, 0.7277], ["O", "4b", 0.1944, 0.843, 0.3963], ["O", "4b", 0.2197, 0.4704, 0.9156]], "relaxed_in": "r²SCAN", "starting_structure": "a calculated one from the Alexandria database"}, "values": {"mean_charges_e": {"Li": 0.92, "Hf": 2.82, "C": 2.35, "P": 3.93, "O": -1.43}, "charges_of_unlike_sites_e": {"O1": -1.33, "O2": -1.52, "O3": -1.52, "O4": -1.31, "O5": -1.51}, "mean_basin_volumes_Å3": {"Li": 3.7, "Hf": 10.2, "C": 3.4, "P": 2.7, "O": 17.9}}, "ground_state": {"method": "r²SCAN", "program": "our DFT code", "energy_above_hull_meV_per_atom": 56, "magnetic_order": "none"}, "notes_on_the_results": {"notes": ["The basins leave out 20% of the cell, where the density is under 0.001 electrons per bohr³."]}, "run_times": {"this_property": ["Our DFT code, r²SCAN single point with Bader charges (22 atoms, 120 k-points): 17 s on 16 vCPUs (Intel Xeon)."]}}